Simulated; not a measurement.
{"step": "CH3NH2* → CH3NH* + H*", "face": "MnP-type RhSi(011)", "about": "Part of a network of reactions for the thermal atomic layer deposition of RhSi on itself. The slab was cut from the crystal at rev-vdW-DF2's lattice (a = 5.570, b = 3.107, c = 6.393 Å), and is 7.0 Å thick, with its lowest 50% of atoms held and Si outermost. In rev-vdW-DF2 it had the lowest surface energy of 38 endings of 9 low-index faces that aren't polar, each in its smallest cell, at chemical potentials midway between those of the film's equilibria with its two neighbouring solids. In rev-vdW-DF2's tests of this slab with Cl, CO and an adatom, a finer k-mesh than the energies' moved an energy of adsorption by up to 0.02 eV (1.2%), and more held layers by 0.05 eV (3.8%), where the percentages are of those energies' mean size. The film is taken to be this form of the crystal, though it may grow in another, or be amorphous.", "method": "Plane-wave PAW DFT in our DFT code. rev-vdW-DF2 made the structures and vibrations, from starts that learned potentials proposed, and r²SCAN+rVV10, optB88-vdW and RPBE are single points on those structures. optB88-vdW is close kin to rev-vdW-DF2, so their agreement shows little, and RPBE has no dispersion, so it binds large fragments too weakly. A star marks what is adsorbed. Each fragment is alone in its cell on a clean face, where a film that grows is crowded and rough. Energies are electronic, with no zero-point energy unless they say so. The slab is Rh48Si48, with its lowest 48 atoms held, in a cell of 1.58 nm² by 25 Å, with a dipole correction. Its k-mesh is 2×2 shifted for structures and 2×2 shifted for energies, which are extrapolated from a Gaussian smearing of 0.2 eV. Each energy had a search for lower electronic states. rev-vdW-DF2's also tested for a magnet, and the other methods have spin only where it found one. Wavenumbers are with the slab held still, so by the reduced mass the stretch of a bond to one of its atoms is too low, by up to about half where that atom is much the lighter. Reactants and products are each at their lowest found, and apart, from runs that aren't among those timed here. Free molecules and solids were relaxed in rev-vdW-DF2 too, in cells and meshes of their own, and each method has one cutoff for them and the slab. Atoms count as bonded within 1.22 times the sum of their covalent radii plus 0.1 Å, and hollows of different stacking aren't told apart.", "search": "The learned potential PET-MAD began 18 scans and 40 guesses with the bonds half made, and refined the lowest, which it also tried at 24 other places. Another learned potential climbed from 32 copies of the lowest tops. DFT tried 4 of the lowest paths, and a lower one may exist. Moves between sites and conformers are taken to be faster than the step. One calculator jumped between all these structures, which is the likely cause of any warning on its trajectory's energy.", "known_errors": ["Against 15 barriers of small molecules on Ru, Rh, Ir and NiAl, derived from measurements (three are those of functionals that match molecular beams, one of them RPBE), the mean absolute error was 0.41 eV (46% of the mean size) in rev-vdW-DF2, 0.50 (55%) in r²SCAN+rVV10, 0.35 (39%) in optB88-vdW and 0.16 (18%) in RPBE. On average rev-vdW-DF2 put the 7 from the gas 0.56 eV (77%) too low, the 5 splittings on the surface 0.29 eV (31%) too low and the 3 recombinations 0.28 eV (22%) too high. In rev-vdW-DF2, 29 differences between them of over 0.2 eV (0.87 on average) were 58% off, and 86% had the right sign. So rev-vdW-DF2 missed our pass mark (0.2 eV and 25%, with differences under 50% off and 85% right in sign). RPBE met it. Trends between faces are barely tested. No measured case had a halogen, a precursor or a large ligand, or was on Mo or a silicide.", "A random 162 steps were searched again on PET-MAD alone, about three times as hard and from another seed. In rev-vdW-DF2 its top was over 0.1 eV lower (about 14% of a typical barrier) in 24, and that much higher in 11. Only 10 of the lower ones were converged saddles that lead to the products, and those were at most 0.5 eV lower.", "As a test of the program alone, VASP made r²SCAN+rVV10 single points on the same structures for 1099 steps of smaller fragments without spin. Its barriers differed from our DFT code's by a mean 0.004 eV (0.6% of their mean size), and by at most 0.03."], "outcome": "The top is a saddle that was converged on DFT's forces, with a negative curvature along its mode. DFT relaxations from its two sides gave the structures before and after it. Those could stop at 0.05 eV/Å, so either may be a shelf and no true minimum.", "top_above_the_reactants_eV": {"rev-vdW-DF2": 0.83, "r²SCAN+rVV10": 0.89, "optB88-vdW": 0.85, "RPBE": 0.88, "range": "0.06 eV, 7% of their mean size (0.06 eV without RPBE)"}, "top_above_the_free_molecule_eV": {"rev-vdW-DF2": -0.62, "r²SCAN+rVV10": -0.73, "optB88-vdW": -0.59, "RPBE": 0.06, "range": "0.79 eV, 158% of their mean size (0.14 eV without RPBE)", "signs": "differ, but only by RPBE's"}, "reaction_energy_eV": {"rev-vdW-DF2": 0.09, "r²SCAN+rVV10": 0.08, "optB88-vdW": -0.01, "RPBE": 0.0, "range": "0.10 eV, of values near zero (0.10 eV without RPBE)", "signs": "too near zero to tell"}, "rates": {"about": "By transition-state theory, at kT/h over the highest in free energy of the top and the two sides, with no tunnelling, diffusion or count of equivalent paths. Where two fragments meet, a constant is per site, and is to be multiplied by both coverages. The adsorbate's atoms vibrate harmonically on a rigid slab, with imaginary modes and those under 50 cm⁻¹ raised to that, which understates the entropy of what is loosely bound.", "°C": [200, 300, 400], "forward": {"rev-vdW-DF2_zero_point_change_to_the_top_eV": -0.23, "rev-vdW-DF2_prefactor_over_the_top_at_300_°C_per_s": "4.5e+12", "log10_rate_constant_per_s": {"rev-vdW-DF2": [6.2, 7.4, 8.3], "r²SCAN+rVV10": [5.5, 6.8, 7.8], "optB88-vdW": [6.0, 7.2, 8.1], "RPBE": [5.7, 7.0, 7.9], "range": [0.7, 0.6, 0.5], "range_without_RPBE": [0.7, 0.6, 0.5]}}, "backward": {"rev-vdW-DF2_zero_point_change_to_the_top_eV": -0.06, "rev-vdW-DF2_prefactor_over_the_top_at_300_°C_per_s": "3.0e+12", "log10_rate_constant_per_s": {"rev-vdW-DF2": [5.3, 6.6, 7.5], "r²SCAN+rVV10": [4.5, 5.9, 6.9], "optB88-vdW": [3.9, 5.4, 6.5], "RPBE": [3.7, 5.3, 6.4], "range": [1.6, 1.3, 1.1], "range_without_RPBE": [1.4, 1.2, 1.0]}}, "from_the_gas": {"about": "Of an ideal gas that is trapped at every collision, and then either leaves or takes this step, on 15 sites a nm².", "collisions_per_site_and_s_at_10_Pa": [14000.0, 13000.0, 12000.0], "log10_chance_per_collision": {"rev-vdW-DF2": [0.0, 0.0, 0.0], "r²SCAN+rVV10": [0.0, 0.0, 0.0], "optB88-vdW": [0.0, 0.0, 0.0], "RPBE": [-3.2, -3.3, -3.2], "range": [3.2, 3.3, 3.2], "range_without_RPBE": [0.0, 0.0, 0.0]}}}, "in_rev-vdW-DF2": {"apart": {"CH3NH2*": "N to 1 Si", "CH3NH*": "N to 1 Si", "H*": "H to 1 Si"}, "along_the_path": {"before": {"eV_against_the_top_on_the_structures_mesh": -0.81, "parting_N5–H6_Å": 1.03, "bonded": "N to 1 Si"}, "top": {"eV_against_the_top_on_the_structures_mesh": 0.0, "parting_N5–H6_Å": 1.5, "bonded": "N to 1 Si; H to 1 Rh"}, "after": {"eV_against_the_top_on_the_structures_mesh": -0.73, "parting_N5–H6_Å": 3.08, "bonded": "N to 1 Si; H to 2 Rh"}}, "at_the_top": {"bonds_to_the_slab_Å": {"N5–Si(s)": [1.83], "H6–Rh(s)": [1.8]}, "own_bonds_Å": {"C1–H2": 1.1, "C1–H3": 1.1, "C1–H4": 1.1, "C1–N5": 1.47, "N5–H7": 1.02}, "bader_charge_e": -0.39, "bader_charges_e": {"C1": 0.32, "H2": 0.02, "H3": 0.04, "H4": 0.02, "N5": -1.3, "H6": 0.15, "H7": 0.37}, "work_function_eV": {"clean": 4.84, "with_it": 4.37}, "d_band_centre_of_the_bonded_atoms_when_clean_eV": -2.06, "largest_move_of_a_slab_atom_Å": 0.17, "wavenumbers_cm-1": "1020i 75 103 119 222 276 493 585 916 1017 1056 1082 1133 1308 1397 1431 1446 2922 2983 3016 3383", "structure_Å": "C1 0.00 0.00 2.68; H2 -0.95 -0.43 3.05; H3 0.52 -0.77 2.09; H4 0.63 0.28 3.54; N5 -0.23 1.17 1.82; H6 0.84 1.67 0.90; H7 -0.46 2.02 2.34; Si(s) -1.00 1.09 0.16; Rh(s) 0.97 2.30 -0.78"}}, "notes": ["No barrier was sought between the gas and its adsorbed state."], "run_times": ["a search for a fragment's poses with the learned potential PET-MAD (103 atoms): 138 s on 16 vCPUs (Intel Xeon).", "a search for a step's saddles with the learned potential PET-MAD (103 atoms): 693 s on 16 vCPUs (Intel Xeon).", "rev-vdW-DF2 search for a saddle and its ends in our DFT code, with the learned potential PET-MAD choosing the steps, 2 runs (103 atoms): 1,067 to 1,144 s each on 16 vCPUs (AMD EPYC, Intel Xeon).", "rev-vdW-DF2 relaxation of a slab in our DFT code (96 atoms): 34 s on 16 vCPUs (AMD EPYC).", "rev-vdW-DF2 single point on a slab in our DFT code, with a search for lower electronic states, 3 runs (96 to 103 atoms): 30 to 287 s each on 16 vCPUs (AMD EPYC).", "r²SCAN+rVV10 single point on a slab in our DFT code, with a search for lower electronic states, 2 runs (96 to 103 atoms): 138 to 227 s each on 16 vCPUs (AMD EPYC).", "optB88-vdW single point on a slab in our DFT code, with a search for lower electronic states, 2 runs (96 to 103 atoms): 26 to 65 s each on 16 vCPUs (AMD EPYC, Intel Xeon).", "RPBE single point on a slab in our DFT code, with a search for lower electronic states, 2 runs (96 to 103 atoms): 19 to 49 s each on 16 vCPUs (AMD EPYC).", "searches for saddles and their ends with a learned potential, and not DFT (103 atoms): 12 s on one shared H100.", "rev-vdW-DF2 force constants of an adsorbate by finite differences in our DFT code, 2 runs (103 atoms): 726 to 1,538 s each on 16 vCPUs (Intel Xeon)."]}